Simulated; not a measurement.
{"formula": "Gd2CuO4", "space_group": "I4/mmm", "property": "the electronic and static permittivities, Born charges and optical vibrations at Γ", "method": {"name": "the dielectric response, starting from the crystal as relaxed in r²SCAN", "program": "our DFT code", "run_in": "PBEsol+U", "as_run": ["Perturbation theory here doesn't take r²SCAN with spin, so the crystal was relaxed again in PBEsol+U, with a U of 7 eV on Cu. Its cell is then 1.6% smaller, and its gap on the k-mesh is 0.46 eV."], "by_quantity": ["birefringence: PBEsol+U, of the electrons alone, at long wavelengths, on the crystal relaxed again in that, with a U of 7 eV on Cu; in size", "electronic permittivity, static permittivity: PBEsol+U, on the crystal relaxed again in that, with a U of 7 eV on Cu", "refractive index: PBEsol+U, of the electrons alone, at long wavelengths, on the crystal relaxed again in that, with a U of 7 eV on Cu"], "in_general": "Perturbation theory gives the electronic permittivity and Born charges, without dispersion corrections. Where it can't take the ground state's functional, the crystal is relaxed in another. Harmonic vibrations give the ions' part. Against measurements, r²SCAN's electronic permittivity was typically 5% off (HSE06's 2%), at worst 31% high or 66% low, and the top frequency 3%. Across 120 crystals, r²SCAN's static permittivity was typically 4% off below 20, and 21% above. Our DFT code gives the electrons' response and force constants. A repeat uses VASP. Our own scripts take slopes where VASP gives only forces or Berry phases, impose symmetry and sum rules, find the modes, and apply Gonze and Lee's formulas.", "caveats": ["In our tests on other crystals, without a U, PBEsol's electronic permittivity was typically 10% above measurement, and more at narrow gaps."]}, "notes": ["Our DFT code calculated the response to a field and the vibrations at Γ by perturbation theory in PBEsol+U, for the relaxed crystal, in its magnetic order and averaged over that order's domains."], "values": {"electronic_permittivity": 6.94, "static_permittivity": 21.8, "refractive_index": 2.634, "birefringence": 0.649, "lowest_optical_vibration_at_Γ_in_cm⁻¹": 110, "highest_vibration_at_Γ_without_the_longitudinal_shift_in_cm⁻¹": 574, "highest_vibration_at_Γ_with_the_longitudinal_shift_in_cm⁻¹": 631}, "structure": {"cell": {"a": 3.878, "c": 11.874}, "sites": [["Gd", "4e", 0, 0, 0.3499], ["Cu", "2a", 0, 0, 0], ["O", "4c", 0, 0.5, 0], ["O", "4d", 0, 0.5, 0.25]], "relaxed_in": "r²SCAN", "starting_structure": "a calculated one from the Materials Project"}, "notes_on_the_results": {"notes": ["Perturbation theory here doesn't take r²SCAN with spin, so the crystal was relaxed again in PBEsol+U, with a U of 7 eV on Cu. Its cell is then 1.6% smaller, and its gap on the k-mesh is 0.46 eV. In our tests on other crystals, without a U, PBEsol's electronic permittivity was typically 10% above measurement, and more at narrow gaps.", "Electronic permittivity ε∞, with the ions held: 8.02 in the plane of a and b and 4.76 along c, with a mean of 6.94. Well below the gap and above the vibrations, the mean gives a refractive index of 2.634, and the birefringence is 0.649, with the lower index for a field along c.", "Born charges in e, as means over directions: Gd +3.97, Cu +2.00 (principal values +0.65, +2.67 and +2.67), O1 −2.35 (principal values −3.08, −2.07 and −1.90), O2 −2.62 (principal values −2.83, −2.83 and −2.22).", "Static permittivity, with the ions free and the cell held: 24.7 in the plane of a and b and 16.1 along c, with a mean of 21.8. Of the 14.9 that the ions add to the mean, 4.38 comes from the vibration at 264 cm⁻¹ (kinetic energy 78% O and 21% Cu), 4.14 from that at 110 cm⁻¹ (47% Cu, 32% O and 21% Gd) and 3.36 from that at 240 cm⁻¹ (86% O). The polar vibrations' mean frequency, weighted by what each adds and taken over inverse squares, is 173 cm⁻¹.", "Optical vibrations at Γ, without the longitudinal shift, in cm⁻¹: 110* (×2), 117 (×2), 125*, 214, 240*, 249, 264* (×2), 343* (×2), 345, 501 (×2), 505*, 574* (×2). Those marked * are infrared-active. The lowest one's kinetic energy is 47% Cu, 32% O and 21% Gd, and the highest one's 86% O and 14% Cu. With the field that a long polar wave brings, the highest frequency in any direction is 631 cm⁻¹."]}, "run_times": {"this_calculation": ["Our DFT code, PBEsol+U single point, 6 runs (14 atoms, spin-polarised): from 8 s (75 k-points) to 36 s (256 k-points) on 4 vCPUs, summing to 2.0 min.", "Our DFT code, PBEsol+U search for the lowest filling of the orbitals, 2 runs (14 atoms, 3×3×3 k-mesh, spin-polarised, light settings): 7 to 14 s each on 4 vCPUs.", "Our DFT code, PBEsol+U relaxation (14 atoms, 120 k-points, spin-polarised, 7 steps): 27 s on 16 vCPUs (AMD EPYC).", "Our DFT code, PBEsol+U single point with band energies (14 atoms, 200 k-points, bands at 134 k-points, spin-polarised): 15 s on 16 vCPUs (AMD EPYC).", "Our DFT code, PBEsol+U single point with band energies, 2 runs (14 atoms, 200 k-points, spin-polarised): 30 s (bands at 8 k-points) and 55 s (bands at 20 k-points) on 4 vCPUs (Intel Xeon).", "Our DFT code, PBEsol+U DFPT Γ-point phonons, permittivity and Born charges with their ground state (14 atoms, 200 k-points, 800-point k-mesh for the field's response in a reduced basis, spin-polarised): 18 min on 16 vCPUs (AMD EPYC).", "Together these used 5.2 vCPU-hours."]}}